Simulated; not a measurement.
{"formula": "Lu2TiO5", "space_group": "Pnma", "property": "relaxed structure and formation energy", "method": {"name": "r²SCAN", "program": "dft", "known_error": "On oxides and halides in our tests, it missed measured formation enthalpies by 0.07 eV per atom and volumes by 1% on average. Its competing phases and elements may have used any of our builds. Put on one zero, their energies agreed within 0.13 meV per atom in nine of ten, but about one magnetic run in fifty ended in another state."}, "notes": ["The hull is built from a list of measured and predicted phases of these elements, in the same method. Most of those were relaxed by a learned potential and then loosely by DFT, which in a few left the potential's cell as it was.", "In our tests the cohesive energies of 22 transition metals missed by 0.4 eV per atom on average, and a compound carries its elements' errors in proportion.", "A label such as Lu1 counts that element's sites, in the structure's order.", "The formation energy is relative to hcp Lu (ferromagnetic in r²SCAN, unlike the real metal; the moments lower that metal by about 25 meV per Lu atom), ω-Ti (lower in r²SCAN than its usual form) and O₂ molecules.", "The relaxed crystal is itself among the listed phases, one from the Materials Project.", "In a wide-gap oxide of Ti, V, Nb, Ta, Mo or W, the gap in r²SCAN is typically 0 to 15% below the measured edge of absorption, by our tests."], "structure": {"cell": {"a": 7.251, "b": 3.573, "c": 15.155}, "sites": [["Lu", "4c", 0.0883, 0.25, 0.0895], ["Lu", "4c", 0.1444, 0.25, 0.7342], ["Ti", "4c", 0.1236, 0.25, 0.426], ["O", "4c", 0.2808, 0.25, 0.3292], ["O", "4c", 0.3472, 0.25, 0.5019], ["O", "4c", 0.3919, 0.25, 0.1493], ["O", "4c", 0.4216, 0.25, 0.9537], ["O", "4c", 0.4146, 0.25, 0.679]], "relaxed_in": "r²SCAN", "before_relaxation": {"source": "a calculated one from the Materials Project", "space_group": "Pnma", "cell": {"a": 7.387, "b": 3.565, "c": 15.253}, "sites": [["Lu", "4c", 0.098, 0.25, 0.0847], ["Lu", "4c", 0.1663, 0.25, 0.7375], ["Ti", "4c", 0.1129, 0.25, 0.4227], ["O", "4c", 0.2449, 0.25, 0.3205], ["O", "4c", 0.3451, 0.25, 0.4957], ["O", "4c", 0.3739, 0.25, 0.1487], ["O", "4c", 0.4266, 0.25, 0.9531], ["O", "4c", 0.4345, 0.25, 0.675]]}}, "values": {"formation_energy_eV_per_atom": -3.682, "energy_above_hull_meV_per_atom": 15, "cohesive_energy_eV_per_atom": 7.13, "band_gap_eV": 3.41, "gap_is_direct": false, "least_direct_gap_eV": 3.48, "density_g_per_cm3": 8.08, "volume_Å3_per_atom": 12.27, "magnetic_order": "none", "dimensions_of_bonding": 3, "is_polar": false, "nearest_neighbours_Å": {"Ti–O": 1.86, "Lu–O": 2.12}, "neighbours": {"Lu1": "7 O at 2.23 to 2.55 Å [1 more O at 3.17 Å]", "Lu2": "6 O at 2.12 to 2.36 Å [LuO₆ octahedron, uneven bonds, angles 77 to 107°]", "Ti": "6 O (5 at 1.86 to 2.03 and 1 at 2.34 Å) [TiO₆ octahedron, uneven bonds, angles 73 to 107°]", "O1, O2 and O3": "1 Ti at 1.86 to 2.03 Å and 3 Lu at 2.22 to 2.55 Å", "O4": "3 Ti (2 at 1.86 and 1 at 2.34 Å, the nearest two 147° apart)", "O5": "4 Lu (1 at 2.12, 1 at 2.13 and 2 at 2.24 Å)"}, "shortest_distances_of_other_pairs_Å": {"Lu–Ti": 3.38, "Ti–Ti": 3.38, "Lu–Lu": 3.43}, "lowest_mixture_of_other_formulas": [{"formula": "Lu2Ti2O7", "space_group": "P2_1", "share_of_atoms": 0.688, "formation_energy_eV_per_atom": -3.617, "structure_is_by_analogy": true}, {"formula": "Lu2O3", "space_group": "Ia-3", "share_of_atoms": 0.312, "formation_energy_eV_per_atom": -3.86, "structure_is_from": "the Materials Project"}], "energy_above_that_mixture_meV_per_atom": 11}, "notes_on_the_results": {"notes": ["DFT reaches this structure both by itself and after a learned potential has taken the relaxation's first steps. No distortion of lower symmetry was looked for, except any that an order of spins or orbitals brings, so the crystal may be unstable against one.", "Through its 7 O, Lu1 shares edges with 8 Lu and 1 Ti, and corners with 3 Ti. Through its 6 O, Lu2 shares edges with 6 Lu, and corners with 2 Lu (Lu–O–Lu 119°) and 4 Ti. Through its 6 O, Ti shares edges with 1 Lu and 2 Ti, and corners with 7 Lu and 2 Ti (Ti–O–Ti 147°).", "The crystal lies 15 meV per atom above another structure of this formula, one from the Materials Project in space group Pnma too but with its atoms arranged differently. That structure has a formation energy of −3.697 eV per atom and 12.8 Å³ per atom, and is listed with 32 atoms in its primitive cell. On its own mesh of k-points, that structure's gap is 3.6 eV in r²SCAN.", "No moments survive from a start with parallel spins.", "The band gap is indirect, from Γ to the zone-boundary point k = (0.5, 0, 0). The least direct gap lies at Γ. Here k is in the reciprocal axes of the conventional cell."]}, "run_times": {"relaxation_and_ground_state": ["The learned potential PET-MAD, first guess at the structure, which DFT may not use (32 atoms): 16 s on 4 vCPUs (Intel Xeon).", "r²SCAN single point, 2 runs (32 atoms, 30 k-points, spin-polarised): 34 to 46 s each on 4 vCPUs (AMD EPYC).", "r²SCAN single point (32 atoms, 96 k-points): 17 s on 16 vCPUs (AMD EPYC).", "r²SCAN relaxation, 2 runs (32 atoms): 16 s (30 k-points, 6 steps) and 16 s (16 k-points, 7 steps) on 16 vCPUs (AMD EPYC).", "r²SCAN single point with band energies (32 atoms, 30 k-points, bands at 38 k-points): 19 s on 16 vCPUs (AMD EPYC).", "r²SCAN single point with band energies (32 atoms, 30 k-points, bands at 8 k-points): 26 s on 4 vCPUs (AMD EPYC).", "Together these used 26 vCPU-minutes."]}}